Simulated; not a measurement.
{"formula": "Ba2InAlSe5", "space_group": "Cmc2_1", "property": "phonon spectrum", "method": {"name": "harmonic phonons by finite displacements in r²SCAN+rVV10", "program": "The DFT code for the forces and phonopy 4.13 for the dynamical matrices, with our own scripts for the force constants, their interpolation and the sums", "known_error": "In our tests of r²SCAN on insulators without moments, the highest optical frequency at Γ, without any longitudinal shift, was typically 1.3% from the measured one (91 crystals) and the entropy at 298 K 1.2% (62), with nine in ten within about 6 and 4%, but one soft polar mode was 30% too low. Those tests had phonopy's usual interpolation, and not this one, which hasn't been tested against measurement. It's least sure for the softest sound waves, which it can make too stiff or too soft, and so for the displacements, above all in layers, chains or molecules."}, "notes": ["The force constants are from frozen waves at 6 distinct wavevectors, on a superlattice that is at least 8 Å across.", "The LO–TO splitting is from Born charges and ε∞ found by perturbation theory with r²SCAN.", "The optical frequencies at Γ are without the shift of the longitudinal modes.", "On a superlattice under 10 Å across the displacements may be off by 5% or more, since it has few of the long waves on which they rest.", "The sums over the modes are given whether or not the crystal survives to each temperature, and leave out anharmonicity and thermal expansion.", "An instability between the calculated wavevectors could be missed, as could a weak one to a uniform strain.", "The Debye temperature is that of a Debye spectrum with the same mean frequency, and can lie far from the usual one, which rests on the sound waves.", "Wavevectors q are in the reciprocal axes of the conventional cell. After ≡ comes the shortest equivalent one.", "The remaining notes are on the crystal's structure and ground state.", "The gap in r²SCAN+rVV10 is typically 20 to 30% too narrow, by our tests."], "values": {"has_imaginary_modes": false, "highest_frequency_cm-1": 407, "optical_frequencies_at_gamma_cm-1": [35, 40, 44, 47, 49, 51, 52, 58, 61, 64, 66, 68, 70, 72, 75, 81, 84, 90, 91, 92, 93, 108, 111, 116, 118, 119, 123, 129, 130, 133, 134, 143, 146, 146, 147, 151, 155, 161, 169, 174, 183, 188, 190, 195, 199, 285, 287, 321, 325, 392, 406], "highest_longitudinal_frequency_at_gamma_cm-1": 407, "frequencies_at_zone_boundary_cm-1": {"q = (1, 0, 0) ≡ (0, 1, 0)": [22, 31, 34, 35, 36, 37, 44, 48, 51, 51, 58, 59, 60, 64, 66, 72, 72, 79, 83, 85, 85, 89, 92, 93, 106, 114, 115, 117, 124, 125, 130, 131, 132, 134, 142, 145, 147, 147, 154, 158, 167, 173, 175, 180, 188, 192, 201, 208, 285, 287, 332, 334, 392, 407], "q = (0, 0, 1/2)": [22, 22, 29, 29, 42, 42, 47, 47, 53, 53, 55, 55, 64, 64, 68, 68, 77, 77, 79, 79, 93, 93, 96, 96, 109, 109, 118, 118, 118, 118, 132, 132, 133, 133, 145, 145, 149, 149, 157, 157, 167, 167, 183, 183, 190, 190, 198, 198, 286, 286, 323, 323, 404, 404], "q = (1, 0, 1/2) ≡ (0, 1, 1/2)": [24, 24, 38, 38, 42, 42, 45, 45, 49, 49, 58, 58, 63, 63, 68, 68, 79, 79, 80, 80, 87, 87, 93, 93, 107, 107, 120, 120, 120, 120, 131, 131, 132, 132, 145, 145, 151, 151, 155, 155, 168, 168, 178, 178, 191, 191, 204, 204, 286, 286, 330, 330, 401, 401], "q = (1/2, 1/2, 0)": [37, 39, 49, 52, 54, 59, 63, 65, 68, 74, 77, 78, 81, 82, 84, 84, 90, 92, 96, 96, 102, 108, 112, 113, 115, 116, 125, 128, 132, 133, 135, 139, 143, 149, 149, 149, 153, 157, 159, 162, 167, 168, 176, 177, 190, 190, 194, 196, 305, 305, 328, 335, 366, 366], "q = (1/2, 1/2, 1/2)": [38, 38, 52, 52, 56, 56, 65, 65, 72, 72, 78, 78, 80, 80, 85, 85, 89, 89, 96, 96, 106, 106, 114, 114, 118, 118, 125, 125, 131, 131, 137, 137, 146, 146, 150, 150, 155, 155, 161, 161, 167, 167, 176, 176, 190, 190, 195, 195, 305, 305, 332, 332, 366, 366]}, "dispersion_cm-1": {"(ζ, 0, 0)": {"ζ = 0": [0, 0, 0, 35, 40, 44, 47, 49, 51, 52, 59, 61, 64, 66, 70, 71, 72, 75, 81, 85, 90, 91, 92, 95, 108, 111, 117, 117, 119, 123, 129, 130, 133, 135, 146, 146, 147, 151, 155, 161, 169, 174, 179, 183, 188, 189, 195, 199, 285, 312, 321, 325, 392, 406], "ζ = 1/2*": [37, 39, 50, 52, 54, 59, 64, 65, 67, 74, 77, 78, 81, 82, 84, 85, 91, 91, 96, 96, 102, 109, 112, 113, 115, 116, 125, 128, 132, 135, 136, 137, 143, 149, 149, 149, 153, 157, 159, 162, 167, 168, 176, 177, 190, 190, 194, 196, 305, 305, 328, 335, 366, 366], "ζ = 1": [22, 31, 34, 35, 36, 37, 44, 48, 51, 51, 58, 59, 60, 64, 66, 72, 72, 79, 83, 85, 85, 89, 92, 93, 106, 114, 115, 117, 124, 125, 130, 131, 132, 134, 142, 145, 147, 147, 154, 158, 167, 173, 175, 180, 188, 192, 201, 208, 285, 287, 332, 334, 392, 407]}, "(0, ζ, 0)": {"ζ = 0": [0, 0, 0, 35, 41, 44, 47, 51, 52, 58, 59, 61, 65, 66, 68, 70, 72, 75, 82, 85, 90, 91, 92, 93, 108, 111, 116, 119, 119, 123, 129, 130, 133, 134, 143, 146, 147, 149, 151, 161, 166, 174, 174, 185, 188, 189, 195, 208, 285, 287, 325, 337, 392, 407], "ζ = 1/2*": [15, 19, 22, 34, 39, 42, 46, 50, 52, 55, 57, 62, 63, 64, 65, 73, 75, 78, 82, 82, 85, 91, 93, 94, 107, 110, 117, 118, 123, 124, 130, 131, 133, 133, 143, 146, 147, 148, 153, 159, 167, 173, 175, 182, 188, 191, 198, 208, 285, 287, 328, 336, 392, 407], "ζ = 1": [22, 31, 34, 35, 36, 37, 44, 48, 51, 51, 58, 59, 60, 64, 66, 72, 72, 79, 83, 85, 85, 89, 92, 93, 106, 114, 115, 117, 124, 125, 130, 131, 132, 134, 142, 145, 147, 147, 154, 158, 167, 173, 175, 180, 188, 192, 201, 208, 285, 287, 332, 334, 392, 407]}, "(0, 0, ζ)": {"ζ = 0": [0, 0, 0, 37, 40, 45, 47, 49, 51, 52, 58, 61, 64, 68, 70, 70, 75, 75, 81, 85, 90, 92, 92, 93, 108, 112, 116, 117, 120, 123, 129, 131, 133, 134, 143, 146, 146, 150, 155, 160, 166, 169, 183, 184, 188, 192, 197, 199, 285, 287, 321, 325, 403, 406], "ζ = 1/4*": [11, 15, 22, 31, 41, 43, 49, 49, 51, 53, 57, 58, 65, 66, 68, 69, 76, 76, 78, 83, 93, 94, 94, 94, 108, 111, 117, 117, 119, 121, 130, 132, 133, 133, 144, 146, 148, 150, 155, 160, 166, 168, 183, 183, 189, 191, 197, 199, 285, 286, 322, 325, 403, 405], "ζ = 1/2": [22, 22, 29, 29, 42, 42, 47, 47, 53, 53, 55, 55, 64, 64, 68, 68, 77, 77, 79, 79, 93, 93, 96, 96, 109, 109, 118, 118, 118, 118, 132, 132, 133, 133, 145, 145, 149, 149, 157, 157, 167, 167, 183, 183, 190, 190, 198, 198, 286, 286, 323, 323, 404, 404]}}, "density_of_states": {"bin_width_cm-1": 25, "percent_of_modes": [1, 9, 15, 15, 13, 16, 11, 9, 0, 0, 0, 1, 4, 2, 1, 2, 0]}, "mean_frequency_cm-1": 136, "mean_frequency_by_element_cm-1": {"Ba": 88, "In": 107, "Al": 297, "Se": 129}, "debye_temperature_of_the_mean_frequency_K": 261, "widest_gap_cm-1": 77, "branch_groups": [{"branches": 48, "range_cm-1": [0, 208], "kinetic_energy_percent": {"Se": 60, "Ba": 25, "In": 12}}, {"branches": 4, "range_cm-1": [285, 337], "kinetic_energy_percent": {"Al": 83, "Se": 16}}, {"branches": 2, "range_cm-1": [366, 407], "kinetic_energy_percent": {"Al": 84, "Se": 16}}], "zero_point_energy_meV_per_atom": 25.3, "vibrational_free_energy_meV_per_atom": {"50 K": 24, "100 K": 18, "200 K": -7, "298 K": -44, "600 K": -200, "1000 K": -467}, "vibrational_entropy_J_per_K_mol_atoms": {"50 K": 6.7, "100 K": 16.8, "200 K": 31.2, "298 K": 40.5, "600 K": 57.5, "1000 K": 70.1}, "isochoric_heat_capacity_J_per_K_mol_atoms": {"50 K": 10.8, "100 K": 18.2, "200 K": 22.6, "298 K": 23.8, "600 K": 24.6, "1000 K": 24.8}, "isochoric_specific_heat_at_298_K_J_per_g_K": 0.264, "mean_on_site_force_constant_N_per_m": {"Ba": 74, "In": 99, "Al": 155, "Se": 94}, "rms_displacement_along_one_axis_at_298_K_Å": {"Ba": 0.114, "In": 0.125, "Al": 0.11, "Se": 0.117}, "rms_displacement_along_one_axis_at_0_K_Å": {"Ba": 0.041, "In": 0.044, "Al": 0.054, "Se": 0.046}, "rms_displacement_by_axis_at_298_K_Å": {"Ba": {"a": 0.094, "b": 0.125, "c": 0.12}, "In": {"a": 0.1, "b": 0.15, "c": 0.119}, "Al": {"a": 0.102, "b": 0.117, "c": 0.11}, "Se": {"a": 0.107, "b": 0.131, "c": 0.111}}}, "structure": {"cell": {"a": 4.104, "b": 19.364, "c": 12.904}, "sites": [["Ba", "4a", 0, 0.1153, 0], ["Ba", "4a", 0, 0.1228, 0.3786], ["In", "4a", 0, 0.2214, 0.659], ["Al", "4a", 0, 0.436, 0.2401], ["Se", "4a", 0, 0.0472, 0.638], ["Se", "4a", 0, 0.2855, 0.0193], ["Se", "4a", 0, 0.3163, 0.2999], ["Se", "4a", 0, 0.3543, 0.6879], ["Se", "4a", 0, 0.4957, 0.3986]], "relaxed_in": "r²SCAN+rVV10", "starting_structure": "a calculated one from the Alexandria database"}, "ground_state": {"method": "r²SCAN+rVV10", "program": "dft", "energy_above_hull_meV_per_atom": 35, "magnetic_order": "none"}, "notes_on_the_results": {"notes": ["For the interpolation, each force constant, apart from the dipoles' part, which is summed by Ewald's method, is shared among its pair's periodic images, with weights that fall as the seventh power of their distance, and the shares are then adjusted to meet Born and Huang's conditions of rotational invariance and zero stress. That leaves the modes at the superlattice's own wavevectors as they were calculated.", "The zone's boundary is listed only where a wave doubles the cell. The softest mode there has 46% of its kinetic energy on Ba, 33% on Se and 21% on In, and moves the atoms mostly along c.", "The dispersion's lines are in the reciprocal axes of the conventional cell, and run from Γ up to the wave that doubles the primitive cell. A point with * is interpolated, which is least sure for the lowest branches, and can make a real mode imaginary, or an imaginary one real. At ζ = 0 the longitudinal modes have their shift for that direction. On a superlattice under 10 Å across, a low mode with * can be off by half or more, as one was in our test of HfVGe."]}, "run_times": {"this_property": ["r²SCAN+rVV10 single point, 145 runs: from 14 s (18 atoms, 64 k-points) to 2.0 min (36 atoms, 32 k-points) on 16 vCPUs, summing to 2.0 h.", "r²SCAN DFPT permittivity and Born charges with their ground state (18 atoms, 40 k-points, further k-points of its own for the field's response): 1.7 min on 16 vCPUs (Intel Xeon).", "phonopy, phonon spectrum and thermal properties from given force constants (18 atoms): 4 s on 4 vCPUs (AMD EPYC).", "phonopy, phonon spectrum and thermal properties from given force constants (18 atoms): 18 s on 1 vCPU (Intel Xeon).", "phonopy, phonon density of states from given force constants (18 atoms): 5 s on 1 vCPU (Intel Xeon).", "phonopy, phonon dispersion from given force constants (18 atoms): 1 s on 1 vCPU (Intel Xeon).", "Together these used 32 vCPU-hours."]}}